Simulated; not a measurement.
{"formula": "YPSe3S", "space_group": "P-1", "property": "relaxed structure and formation energy", "method": {"name": "r²SCAN+rVV10", "program": "dft", "known_error": "On layered crystals in our tests, it missed measured formation enthalpies by 0.08 eV per atom and volumes by 1.9% on average. Its competing phases and elements may have used any of our builds. Put on one zero, their energies agreed within 0.13 meV per atom in nine of ten, but about one magnetic run in fifty ended in another state."}, "notes": ["A learned potential took the relaxation's first steps, and DFT finished it. No distortion of lower symmetry was looked for, except any that an order of spins or orbitals brings, so the crystal may be unstable against one.", "The hull is built from a list of measured and predicted phases of these elements, in the same method. Most of those were relaxed by a learned potential and then loosely by DFT, which in a few left the potential's cell as it was.", "In our tests the cohesive energies of 22 transition metals missed by 0.4 eV per atom on average, and a compound carries its elements' errors in proportion.", "A label such as Se1 counts that element's sites, in the structure's order.", "The formation energy is relative to hcp Y (ferromagnetic in r²SCAN+rVV10, unlike the real metal; the moments lower that metal by about 40 meV per Y atom), black P (measured enthalpies usually start from red P or else from white P, which lies higher), trigonal Se and orthorhombic S₈.", "The gap in r²SCAN+rVV10 is typically 20 to 30% too narrow, by our tests."], "structure": {"cell": {"a": 6.612, "b": 6.849, "c": 7.009, "alpha": 83.98, "beta": 87.41, "gamma": 83.88}, "sites": [["Y", "2i", 0.2085, 0.2059, 0.0681], ["P", "2i", 0.3083, 0.7673, 0.7967], ["Se", "2i", 0.0928, 0.0353, 0.7312], ["Se", "2i", 0.1133, 0.532, 0.7531], ["Se", "2i", 0.3833, 0.7647, 0.104], ["S", "2i", 0.438, 0.2462, 0.3716]], "relaxed_in": "r²SCAN+rVV10", "before_relaxation": {"source": "a calculated one from the Open Quantum Materials Database", "space_group": "P-1", "cell": {"a": 6.645, "b": 6.88, "c": 7.603, "alpha": 87.91, "beta": 87.72, "gamma": 83.89}, "sites": [["Y", "2i", 0.2057, 0.2106, 0.0608], ["P", "2i", 0.3108, 0.7554, 0.8079], ["Se", "2i", 0.089, 0.0161, 0.7457], ["Se", "2i", 0.1172, 0.5124, 0.7699], ["Se", "2i", 0.3813, 0.7745, 0.0929], ["S", "2i", 0.4335, 0.2628, 0.3446]]}}, "values": {"formation_energy_eV_per_atom": -1.041, "energy_above_hull_meV_per_atom": 11, "cohesive_energy_eV_per_atom": 4.22, "band_gap_eV": 1.79, "gap_is_direct": false, "least_direct_gap_eV": 1.87, "density_g_per_cm3": 4.12, "volume_Å3_per_atom": 26.14, "magnetic_order": "none", "dimensions_of_bonding": 2, "is_polar": false, "nearest_neighbours_Å": {"P–S": 2.01, "P–Se": 2.22, "Y–S": 2.72}, "neighbours": {"Y": "1 S at 2.72 Å and 6 Se at 2.91 to 3.11 Å", "P": "1 S at 2.01 Å and 3 Se (2 at 2.22 and 1 at 2.23 Å)", "Se1": "1 P at 2.22 Å and 2 Y at 2.91 and 2.94 Å", "Se2": "1 P at 2.22 Å and 2 Y at 2.96 and 3.01 Å", "Se3": "1 P at 2.23 Å and 2 Y at 2.92 and 3.11 Å", "S": "1 P at 2.01 Å and 1 Y at 2.72 Å"}, "shortest_distances_of_other_pairs_Å": {"Y–P": 3.4}, "lowest_mixture_of_other_formulas": [{"formula": "YPSe4", "space_group": "P2_1/c", "share_of_atoms": 0.75, "formation_energy_eV_per_atom": -0.992, "structure_is_by_analogy": true}, {"formula": "YPS4", "space_group": "I4_1/acd", "share_of_atoms": 0.25, "formation_energy_eV_per_atom": -1.235, "structure_is_from": "the Materials Project"}], "energy_above_that_mixture_meV_per_atom": 11}, "notes_on_the_results": {"notes": ["Through its 6 Se and 1 S, Y shares edges with 3 Y and 3 P, and a corner with 1 P. Through its 3 Se and 1 S, P shares edges with 3 Y, and a corner with 1 Y.", "The strongest bonds, judged by their lengths, form layers, and the shortest contact between those is Se–Se at 3.61 Å.", "Another structure of this formula, one from OQMD in space group P-1 too but with its atoms arranged differently, lies 10 meV per atom below the crystal. That structure has a formation energy of −1.051 eV per atom and 25.8 Å³ per atom, and is listed with 12 atoms in its primitive cell. On its own mesh of k-points, that structure's gap is 1.6 eV in r²SCAN+rVV10.", "No moments survive from a start with parallel spins.", "The band gap is indirect, from a point near k = (−0.26, 0.04, 0.11) to a point near k = (0.07, 0.01, 0.3). The least direct gap lies at a point near k = (0.07, 0.01, 0.3). Here k is in the reciprocal axes of the conventional cell."]}, "run_times": {"relaxation_and_ground_state": ["The learned potential PET-MAD, first guess at the structure, which DFT may not use (12 atoms): 18 s on 4 vCPUs (AMD EPYC).", "r²SCAN+rVV10 single point (12 atoms, 36 k-points, spin-polarised): 17 s on 16 vCPUs (AMD EPYC).", "r²SCAN+rVV10 relaxation, 3 runs (12 atoms): from 11 s (36 k-points, 4 steps) to 19 s (140 k-points, 2 steps) on 16 vCPUs (AMD EPYC), summing to 45 s.", "r²SCAN+rVV10 single point with band energies, 3 runs (12 atoms, 36 k-points): from 11 s (bands at 53 k-points) to 15 s (bands at 125 k-points) on 16 vCPUs (AMD EPYC), summing to 37 s.", "Together these used 28 vCPU-minutes."]}}